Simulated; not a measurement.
{"material": "amorphous Y₁O₀.₉₁N₀.₃₉ on GaN", "family": "amorphous insulators on GaN and silicon carbide", "design": {"channel": "GaN", "host": "Y", "guest": null, "share": 0.1, "nitrogen": 0.3}, "what": "one cell of amorphous Y₁O₀.₉₁N₀.₃₉", "formula": "Y43N17O39", "method": "Quenched from the melt with the learned potential PET-MAD, which also gave the vibrations, and relaxed with its cell in r²SCAN (our DFT code). The gap with vibrations is from one snapshot, so its difference from the gap at rest is noisy. A gap is at Γ. It passes over one filled level for every 20 anions, and up to as many empty ones that are spread over fewer than ten atoms. The optical permittivity is from r²SCAN in VASP.", "check_against_measurements": {"summary": "Barriers for holes were compared with 18 photoemission values from three groups, mostly of simple oxides on GaN. A change of insulator within one group's values was 0.63 eV off, against 1.03 eV for predicting no change, but among the metal oxides alone it was hardly better than predicting no change. Barriers for electrons failed the same check (1.6 eV off, no better than no change), and oxynitrides, the interface's own dipole and the other properties are unchecked.", "properties": {"barrier for holes": {"bar": "missed, with an error in a change of 0.63 eV, where 0.5 was allowed and predicting no change gives 1.03", "least_change_taken_as_resolved": "0.65 eV"}}, "failed": {"barrier for electrons": "an error in a change of 1.63 eV, against a bar of 0.50 and 1.60 for predicting no change"}}, "known_limit": "Against 12 measured cases on GaN and SiC, ten of this method's conduction edges were within about 0.8 eV, as often high as low. MgO's was about 3 eV too low, and that of an oxide of Al and Ti 1.5 eV too high. So a change in the barrier for electrons between insulators was no better than predicting none.", "caveats": ["By our own rule, a cell is partly crystallised if its cations' strongest Bragg peak is over half a perfect crystal's. Glassy ones have 0.15 to 0.4 of it, and some lie between.", "The hybrid's gaps of these glasses can miss those of real films by about 2 eV either way. Silica's is 9.9 eV against a measured 8.9 (Afanas'ev and Stesmans, 2000), and MgO's barriers on GaN are 2.3 eV for holes and 0.1 for electrons, against a measured 1.2 and 2.8 (Supardan and colleagues, 2019)."], "quench_ps": 13.8, "partly_crystallised": false, "density_g_cm3": 4.645, "optical_permittivity_zz": 4.466, "gap_ev": {"r2scan": 2.255, "hse06": 2.942, "dielectric_dependent_pbe0": 3.479, "dielectric_dependent_pbe0_with_vibrations": 3.193}, "cations": {"Y": {"anions_around": 5.419, "median_bond_angstrom": 2.297}}, "largest_force_left_ev_angstrom": 0.055, "structure_from_learned_potential": {"lattice_angstrom": [[11.904, 0.0, 0.0], [0.0, 11.904, 0.0], [0.0, 0.0, 11.904]], "sites_fractional": [["Y", 0.7489, 0.4872, 0.5361], ["Y", 0.056, 0.39, 0.0988], ["O", 0.688, 0.8893, 0.6591], ["Y", 0.285, 0.8116, 0.9155], ["Y", 0.6283, 0.461, 0.0351], ["O", 0.2039, 0.7001, 0.0462], ["Y", 0.9976, 0.0531, 0.0686], ["Y", 0.1576, 0.5474, 0.9049], ["O", 0.9884, 0.2036, 0.4433], ["O", 0.5556, 0.8286, 0.3856], ["Y", 0.6586, 0.9657, 0.4797], ["N", 0.0313, 0.456, 0.7882], ["Y", 0.0711, 0.2744, 0.8355], ["Y", 0.1554, 0.1955, 0.5388], ["N", 0.6931, 0.1583, 0.0808], ["O", 0.6692, 0.369, 0.1902], ["O", 0.1241, 0.0129, 0.5078], ["Y", 0.8273, 0.2612, 0.1883], ["O", 0.6644, 0.1451, 0.8118], ["N", 0.5321, 0.6884, 0.6799], ["Y", 0.0051, 0.5385, 0.63], ["Y", 0.4949, 0.6811, 0.4866], ["Y", 0.2317, 0.6595, 0.3727], ["N", 0.951, 0.2465, 0.0383], ["O", 0.8196, 0.057, 0.5428], ["N", 0.6828, 0.3194, 0.5833], ["N", 0.287, 0.9251, 0.7315], ["O", 0.563, 0.9076, 0.8835], ["Y", 0.7257, 0.016, 0.2122], ["O", 0.4852, 0.3286, 0.3575], ["Y", 0.5001, 0.8785, 0.7172], ["N", 0.3255, 0.2433, 0.1674], ["Y", 0.5213, 0.2181, 0.4972], ["O", 0.1033, 0.7565, 0.2965], ["Y", 0.4581, 0.9095, 0.2287], ["Y", 0.2466, 0.1447, 0.3017], ["Y", 0.3215, 0.3996, 0.2889], ["Y", 0.8619, 0.2419, 0.5825], ["O", 0.8294, 0.5822, 0.6791], ["Y", 0.5698, 0.0719, 0.9612], ["O", 0.1315, 0.0707, 0.9309], ["N", 0.6026, 0.6239, 0.1403], ["Y", 0.3652, 0.3514, 0.9946], ["Y", 0.7169, 0.7174, 0.7184], ["Y", 0.945, 0.0247, 0.4113], ["Y", 0.4276, 0.5889, 0.8148], ["O", 0.4093, 0.1726, 0.9107], ["O", 0.4603, 0.2669, 0.6664], ["O", 0.3281, 0.1486, 0.4885], ["O", 0.9357, 0.3963, 0.2382], ["O", 0.4011, 0.5594, 0.3654], ["N", 0.189, 0.1867, 0.7167], ["N", 0.9238, 0.171, 0.7515], ["N", 0.6572, 0.6031, 0.4148], ["O", 0.327, 0.7731, 0.5053], ["O", 0.8954, 0.0883, 0.2398], ["Y", 0.1921, 0.8738, 0.1885], ["Y", 0.1065, 0.018, 0.758], ["O", 0.4902, 0.0116, 0.5851], ["O", 0.7883, 0.8984, 0.3558], ["Y", 0.2894, 0.096, 0.0396], ["O", 0.4731, 0.0615, 0.1208], ["N", 0.9218, 0.4214, 0.5207], ["N", 0.606, 0.0962, 0.3445], ["Y", 0.2078, 0.7559, 0.6441], ["Y", 0.5357, 0.2152, 0.2081], ["Y", 0.0432, 0.6774, 0.1382], ["O", 0.1345, 0.626, 0.5309], ["O", 0.3287, 0.523, 0.9635], ["Y", 0.3874, 0.6264, 0.1086], ["O", 0.1837, 0.3547, 0.9644], ["O", 0.3124, 0.9725, 0.3207], ["O", 0.6342, 0.8691, 0.1511], ["O", 0.9651, 0.8902, 0.7541], ["N", 0.7667, 0.6991, 0.8994], ["O", 0.1959, 0.3066, 0.3889], ["O", 0.5152, 0.4275, 0.8852], ["Y", 0.3194, 0.9652, 0.5038], ["Y", 0.6189, 0.763, 0.0005], ["O", 0.3439, 0.7567, 0.2344], ["N", 0.9961, 0.546, 0.0159], ["Y", 0.0346, 0.3961, 0.38], ["N", 0.0118, 0.8539, 0.0764], ["Y", 0.8105, 0.2052, 0.9217], ["O", 0.4442, 0.716, 0.9503], ["Y", 0.3623, 0.1347, 0.7319], ["Y", 0.872, 0.5219, 0.8766], ["Y", 0.5715, 0.4902, 0.2931], ["Y", 0.9093, 0.8323, 0.9249], ["N", 0.2547, 0.6645, 0.7883], ["O", 0.747, 0.3872, 0.9018], ["O", 0.1657, 0.508, 0.2576], ["O", 0.3184, 0.9184, 0.0596], ["Y", 0.6912, 0.7435, 0.2904], ["O", 0.8462, 0.0034, 0.9331], ["O", 0.149, 0.0577, 0.176], ["Y", 0.6078, 0.3134, 0.7577], ["Y", 0.8149, 0.0126, 0.7357], ["O", 0.4485, 0.4437, 0.1396]]}, "structure_after_r2scan": {"lattice_angstrom": [[11.742, 0.109, -0.046], [0.109, 12.122, -0.116], [-0.046, -0.116, 11.77]], "sites_fractional": [["Y", 0.7516, 0.4872, 0.5359], ["Y", 0.0495, 0.3943, 0.103], ["O", 0.6893, 0.89, 0.6587], ["Y", 0.2712, 0.8078, 0.9173], ["Y", 0.6284, 0.4578, 0.0376], ["O", 0.2043, 0.6914, 0.0472], ["Y", 0.0017, 0.0552, 0.0659], ["Y", 0.1548, 0.5441, 0.9075], ["O", 0.987, 0.1993, 0.4411], ["O", 0.5534, 0.8298, 0.3865], ["Y", 0.6554, 0.9664, 0.4834], ["N", 0.0282, 0.4519, 0.792], ["Y", 0.073, 0.2734, 0.8373], ["Y", 0.1555, 0.1958, 0.5379], ["N", 0.6944, 0.1589, 0.0845], ["O", 0.6707, 0.3679, 0.193], ["O", 0.1227, 0.0126, 0.5184], ["Y", 0.8296, 0.2546, 0.1992], ["O", 0.6652, 0.1455, 0.8111], ["N", 0.5299, 0.6896, 0.6803], ["Y", 0.009, 0.5374, 0.635], ["Y", 0.4919, 0.6844, 0.485], ["Y", 0.2267, 0.6598, 0.3704], ["N", 0.9513, 0.245, 0.0458], ["O", 0.8168, 0.0604, 0.5451], ["N", 0.6845, 0.3243, 0.5829], ["N", 0.2832, 0.9179, 0.735], ["O", 0.5664, 0.9051, 0.8867], ["Y", 0.726, 0.013, 0.2127], ["O", 0.4864, 0.3323, 0.3573], ["Y", 0.4925, 0.874, 0.7232], ["N", 0.3304, 0.243, 0.1641], ["Y", 0.5284, 0.2262, 0.4948], ["O", 0.098, 0.7624, 0.2945], ["Y", 0.4572, 0.9039, 0.2227], ["Y", 0.2553, 0.1465, 0.2999], ["Y", 0.3213, 0.4001, 0.2863], ["Y", 0.8635, 0.2429, 0.5832], ["O", 0.8307, 0.5826, 0.678], ["Y", 0.5762, 0.0697, 0.9599], ["O", 0.134, 0.0764, 0.9295], ["N", 0.6015, 0.6221, 0.1389], ["Y", 0.3651, 0.3494, 0.9912], ["Y", 0.7173, 0.7209, 0.7127], ["Y", 0.9449, 0.023, 0.4146], ["Y", 0.4216, 0.588, 0.81], ["O", 0.4137, 0.1701, 0.9096], ["O", 0.4624, 0.2682, 0.6662], ["O", 0.3284, 0.1445, 0.4896], ["O", 0.9304, 0.3941, 0.2446], ["O", 0.3987, 0.5602, 0.3658], ["N", 0.1936, 0.1883, 0.7165], ["N", 0.924, 0.1723, 0.7535], ["N", 0.6585, 0.6054, 0.4166], ["O", 0.319, 0.7732, 0.5043], ["O", 0.8971, 0.0796, 0.2392], ["Y", 0.1921, 0.877, 0.1917], ["Y", 0.1095, 0.0213, 0.7528], ["O", 0.4843, 0.0059, 0.5939], ["O", 0.7877, 0.8985, 0.3584], ["Y", 0.2943, 0.0923, 0.0371], ["O", 0.478, 0.0564, 0.1216], ["N", 0.927, 0.4186, 0.5263], ["N", 0.61, 0.1014, 0.3494], ["Y", 0.196, 0.7594, 0.6425], ["Y", 0.5389, 0.2142, 0.2071], ["Y", 0.0407, 0.6853, 0.1323], ["O", 0.1284, 0.6254, 0.526], ["O", 0.3302, 0.5199, 0.9573], ["Y", 0.3865, 0.6251, 0.105], ["O", 0.1815, 0.3579, 0.9696], ["O", 0.3141, 0.9721, 0.3201], ["O", 0.6397, 0.8637, 0.1518], ["O", 0.9705, 0.8928, 0.7482], ["N", 0.7703, 0.7047, 0.8943], ["O", 0.1978, 0.3054, 0.3863], ["O", 0.5163, 0.4285, 0.8819], ["Y", 0.3164, 0.963, 0.5046], ["Y", 0.6188, 0.7595, 0.9981], ["O", 0.3432, 0.7556, 0.234], ["N", 0.9904, 0.5475, 0.0199], ["Y", 0.0383, 0.402, 0.3816], ["N", 0.024, 0.8577, 0.0621], ["Y", 0.8123, 0.2085, 0.925], ["O", 0.4393, 0.7151, 0.945], ["Y", 0.3708, 0.1348, 0.7256], ["Y", 0.8678, 0.5242, 0.8766], ["Y", 0.5711, 0.4918, 0.2937], ["Y", 0.9099, 0.8387, 0.9158], ["N", 0.2414, 0.6622, 0.7849], ["O", 0.7492, 0.3872, 0.9031], ["O", 0.1609, 0.507, 0.2589], ["O", 0.3193, 0.9139, 0.0608], ["Y", 0.6921, 0.7433, 0.2932], ["O", 0.8465, 0.0067, 0.9323], ["O", 0.1539, 0.0591, 0.1755], ["Y", 0.6107, 0.3146, 0.7597], ["Y", 0.8131, 0.0182, 0.7347], ["O", 0.4461, 0.4446, 0.1385]]}, "run_times": ["r²SCAN and HSE06 on the channel's crystal in our DFT code (4 atoms): 11 s on 16 vCPUs (Intel Xeon).", "melt, quench and vibrations of the glass with PET-MAD, 6 runs (99 atoms): 997 to 1,136 s each on 4 vCPUs (Intel Xeon).", "r²SCAN relaxation of the glass in our DFT code, 6 runs (99 atoms): 90 to 743 s each on 16 vCPUs (AMD EPYC).", "levels of the glass in our DFT code, once with HSE06 and twice with dielectric-dependent PBE0, 6 runs (99 atoms): 201 to 365 s each on 16 vCPUs (AMD EPYC).", "melt and quench of the insulator on the channel with PET-MAD, 10 runs (282 atoms): 809 to 3,004 s each on 16 vCPUs (AMD EPYC, Intel Xeon).", "r²SCAN relaxation of the stack in our DFT code, 10 runs (372 atoms): 436 to 1,652 s each on 16 vCPUs (AMD EPYC, Intel Xeon)."]}